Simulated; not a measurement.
{"material": "amorphous Co₆₃Fe₁₉B₁₈", "nominal_atomic_percent": {"B": 18.0, "Co": 63.0, "Fe": 19.0}, "how_its_cells_were_made": "The learned potential PET-OMat-S 1.0 cooled 4 melts of about 100 atoms (starting temperature 2500 to 2800 K) at 68 to 77 K/ps, with its pressure corrected to DFT's, to 45% of their starting temperature, and then to 300 K in a few ps. VASP, in r²SCAN at one k-point, with collinear spin from a ferromagnetic start, then relaxed each glass's atoms and volume at 0 K. So fast a quench leaves more disorder than a real glass has, and the composition may really crystallise or unmix.", "cell": "Number 1 of 4. One cell's values scatter about the glass's.", "atoms_in_the_cell": {"B": 18, "Co": 62, "Fe": 19}, "structure": {"method": "A learned potential's quench, relaxed in r²SCAN by VASP.", "cubic_cell_side_angstrom": 9.998, "positions_angstrom": {"B": [[6.95, 8.66, 8.03], [8.08, 4.13, 5.82], [6.94, 5.46, 8.37], [9.62, 0.82, 2.42], [5.53, 3.3, 3.52], [9.76, 7.16, 7.75], [4.09, 8.62, 6.7], [5.95, 8.44, 6.46], [4.35, 4.32, 0.13], [7.3, 1.19, 0.75], [6.21, 6.92, 5.4], [9.77, 5.91, 9.12], [0.55, 1.95, 9.7], [9.24, 4.69, 4.55], [4.0, 7.59, 2.86], [3.68, 9.91, 9.49], [8.43, 7.93, 3.27], [8.69, 8.5, 0.49]], "Co": [[1.28, 0.21, 8.84], [9.5, 8.4, 4.97], [6.53, 4.48, 1.91], [5.13, 0.16, 5.7], [5.56, 0.33, 0.41], [4.18, 1.59, 3.92], [5.91, 1.73, 2.2], [1.14, 4.34, 4.11], [0.42, 7.72, 9.78], [6.12, 2.93, 0.03], [8.21, 2.08, 5.86], [0.36, 3.92, 8.92], [2.14, 7.08, 1.97], [7.6, 9.49, 2.05], [3.01, 6.05, 4.06], [0.32, 3.11, 1.47], [8.31, 6.85, 1.56], [1.0, 0.39, 3.84], [2.99, 8.19, 8.5], [4.24, 3.28, 1.87], [0.59, 5.5, 0.87], [5.82, 5.89, 0.06], [5.2, 9.51, 2.91], [1.9, 2.17, 5.35], [1.7, 7.95, 4.33], [2.84, 9.36, 2.81], [4.33, 5.33, 6.2], [0.07, 8.74, 2.24], [2.26, 4.66, 2.18], [8.17, 2.14, 2.28], [3.07, 6.17, 9.91], [4.56, 7.83, 4.79], [4.33, 5.75, 1.96], [5.15, 9.51, 8.19], [9.37, 1.65, 8.01], [9.74, 2.48, 4.05], [9.2, 0.4, 0.41], [1.28, 0.86, 1.34], [8.51, 2.65, 9.97], [2.81, 7.05, 6.29], [7.48, 3.69, 3.99], [0.18, 6.42, 3.26], [7.27, 0.72, 8.8], [3.63, 1.0, 1.35], [4.12, 1.95, 9.02], [8.66, 0.34, 4.14], [5.91, 1.7, 7.28], [0.37, 6.22, 5.71], [3.07, 4.31, 8.4], [5.57, 5.39, 4.11], [5.83, 3.31, 5.63], [4.34, 8.11, 0.87], [0.03, 3.5, 6.34], [0.32, 0.62, 6.18], [6.69, 5.34, 6.43], [7.64, 9.94, 6.44], [1.73, 2.37, 7.8], [3.04, 0.41, 7.35], [2.14, 4.6, 6.22], [8.89, 4.63, 2.42], [1.08, 8.47, 6.95], [7.93, 6.25, 4.33]], "Fe": [[6.54, 8.31, 0.17], [2.86, 9.84, 5.17], [8.06, 7.08, 8.98], [1.55, 6.09, 8.04], [3.59, 3.85, 4.3], [6.18, 7.23, 2.61], [9.1, 9.18, 8.22], [7.62, 3.34, 7.84], [8.89, 5.31, 7.41], [6.91, 8.71, 4.51], [8.16, 4.87, 0.03], [6.58, 1.33, 4.33], [5.24, 6.97, 7.97], [2.14, 2.3, 2.91], [2.39, 3.04, 0.28], [3.81, 2.66, 6.59], [5.3, 4.16, 8.15], [7.92, 7.46, 6.56], [2.18, 8.95, 0.6]]}}, "density": {"method": "The volume that VASP's r²SCAN gave after the learned potential's quench.", "known_error": "Against 31 measured amorphous metals it was 3% high on average, and its root-mean-square error in a change was 9%.", "g_per_cm3": 8.16}}